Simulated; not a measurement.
{"formula": "TaCu4Au", "space_group": "F-43m", "property": "orbital make-up of the electronic states", "method": {"name": "r²SCAN, with Löwdin's projections of the states", "program": "our DFT code", "known_error": "In our tests on 61 crystals, our DFT code and VASP agreed within 0.05 eV on a centre and 1 point on a share nine times in ten, but another choice of orbitals often changes a share by 10 to 60% of itself, and typically moves a centre by 0.1 eV, or by 0.3 for an early metal's d and 0.7 for a metal's p."}, "notes": ["Our DFT code projects the states on free atoms' orbitals, made orthogonal by Löwdin's method, and our own script averages over energy, so counts and shares are approximate.", "A shell's centre is the mean energy of the middle 80% of its filled states, over all its element's atoms, and its marks are the means around their 10% and 90% points. Its count includes its share of the bonds, so a formally empty shell has one too.", "Energies are from the valence-band top, and states are counted down to −12 eV, or −17 for Ta 5d. A shell may have gaps between its marks, so its centre is a mean and needn't be a level. Weight in a distant band can pull a mark far out, and the centre too.", "The shares of the highest filled and the lowest empty state are means over any states that are degenerate with them. Those within 0.3 eV can differ, since a flatter band nearby can outweigh that state.", "The rest of the states lies in shells that aren't named, such as most elements' outer s, or in no orbital, as between the atoms. Most metals' empty p shells aren't projected on, so their neighbours' counts and shares take in part of that weight.", "The remaining notes are on the crystal's structure and ground state.", "The ground state's two gaps alone don't show whether spin–orbit coupling has inverted the bands.", "In an intermetallic compound, boride, carbide or silicide of a transition metal, the gap in r²SCAN can be too wide as well as too narrow."], "values": {"filled_shells": {"Ta 5d": {"electrons_per_atom": 4.1, "centre_eV": -3.13, "lower_mark_eV": -6.6, "upper_mark_eV": -0.5}, "Cu 3d": {"electrons_per_atom": 9.7, "centre_eV": -3.52, "lower_mark_eV": -5.1, "upper_mark_eV": -2.2}, "Au 5d": {"electrons_per_atom": 9.6, "centre_eV": -5.58, "lower_mark_eV": -6.8, "upper_mark_eV": -3.0}}, "shares_within_0.3_eV_of_the_valence_band_top_percent": {"Ta 5d": 40, "Cu 3d": 16, "Au 5d": 4, "the rest": 39}, "shares_within_0.3_eV_of_the_conduction_band_bottom_percent": {"Ta 5d": 71, "Cu 3d": 15, "Au 5d": 7, "the rest": 7}, "shares_of_the_highest_filled_state_percent": {"Ta 5d": 56, "Cu 3d": 12, "Au 5d": 4, "the rest": 28}, "shares_of_the_lowest_empty_state_percent": {"Ta 5d": 75, "Au 5d": 13, "Cu 3d": 9, "the rest": 3}}, "structure": {"cell": {"a": 6.8}, "sites": [["Ta", "4a", 0, 0, 0], ["Cu", "16e", 0.6252, 0.6252, 0.6252], ["Au", "4c", 0.25, 0.25, 0.25]], "relaxed_in": "r²SCAN", "starting_structure": "a calculated one from the Alexandria database"}, "ground_state": {"method": "r²SCAN", "program": "our DFT code", "energy_above_hull_meV_per_atom": 40, "magnetic_order": "none"}, "notes_on_the_results": {"notes": ["These states are calculated without spin–orbit coupling, which would split Au 5d and Ta 5d, and could mix or swap the make-up of the band edges."]}, "run_times": {"this_property": ["Our DFT code, r²SCAN single point with density of states (6 atoms, 8×8×8 k-mesh, 14×14×14 k-mesh for the density of states): 19 s on 4 vCPUs (AMD EPYC)."]}}